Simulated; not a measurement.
{"formula": "NaF", "space_group": "Fm-3m", "property": "an insulator's gap by GW with its levels iterated, and r²SCAN's screening held", "method": {"name": "evGW₀, starting from the crystal as relaxed in r²SCAN", "program": "VASP 6.6.1; our DFT code", "as_run": ["evGW₀, by VASP on top of our DFT code's G₀W₀, on the structure that r²SCAN relaxed in our DFT code, without spin–orbit coupling or phonons. The levels in G are iterated, while the orbitals and the screening stay r²SCAN's."], "by_quantity": ["band gap, least direct gap: evGW₀"], "in_general": "The quasiparticle levels are put back into the Green's function until they reproduce themselves, while the orbitals and the screening stay r²SCAN's. That suits s and p semiconductors, and fails where r²SCAN's bands are poor. Spin–orbit coupling and phonons are left out. On nine simple solids it missed measured gaps, with phonons' effect removed, by 0.1 eV on average and 0.4 at worst. Our DFT code calculates the first step and VASP the further cycles. Our own scripts extrapolate the first step in plane waves and k-points, add the cycles' change, and interpolate onto denser bands."}, "notes": ["evGW₀, by VASP on top of our DFT code's G₀W₀, on the structure that r²SCAN relaxed in our DFT code, without spin–orbit coupling or phonons. The levels in G are iterated, while the orbitals and the screening stay r²SCAN's.", "Convergence: the first step is our DFT code's, extrapolated in its k-mesh and basis. What the cycles add to it is VASP's, on 128 k-points with the screening cut off at 100 eV. The numerical error is about ±0.11 eV, its largest part from the first step's extrapolations."], "caution": "Some of these results are doubtful; see the notes after them.", "values": {"band_gap_by_evGW₀_in_eV": 12.44, "least_direct_gap_by_evGW₀_in_eV": 12.44}, "structure": {"cell": {"a": 4.594}, "sites": [["Na", "4a", 0, 0, 0], ["F", "4b", 0.5, 0.5, 0.5]], "relaxed_in": "r²SCAN", "starting_structure": "a measured one from the Crystallography Open Database"}, "notes_on_the_results": {"notes": ["Band gap by evGW₀: 12.44 eV, direct, at Γ. Other k-points, in another valley or along a flat band, lie so near an edge in energy that whether the gap is direct is too close to tell.", "Between the two edge states r²SCAN gives a gap of 7.28 eV, one step of GW from it gives 11.82 and evGW₀ gives 12.44.", "One step keeps only the share Z of the correction, 0.82 at the top and 0.91 at the bottom, and iterating the levels restores part of the rest."], "on_the_method": {"caveats": ["The numerical error is about ±0.11 eV, its largest part from the first step's extrapolations."], "uncertainty_of_the_calculation": {"band gap": "0.11 eV"}}}, "run_times": {"this_calculation": ["Our DFT code, G₀W₀@r²SCAN quasiparticle energies with their ground state, 6 runs (2 atoms): from 1 s (16 k-points, 63 bands, 100 eV screening cutoff) to 40 s (16 k-points, 817 bands, 600 eV screening cutoff) on 4 vCPUs (Intel Xeon), summing to 92 s.", "Our DFT code, r²SCAN single point with band energies (2 atoms, 7×7×7 k-mesh, bands at 25 k-points): 1 s on 4 vCPUs (Intel Xeon)."]}}